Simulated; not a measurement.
{"series": "Reduction of M(VI) with 1 × chloride, at a net charge of 0, to M(V), with no proton", "what_changes": "the element M", "about": "These values are gathered from the members' own records, and the series may have further members that aren't given here. A pair of members is compared in the methods that have both. The methods disagree on it if two put it in opposite orders, each by more than any stated margin, and it's otherwise too close to tell if one is within that margin. Signs are counted likewise. A percentage is null where the mean size is within the margin. Agreement between methods doesn't show that they're right.", "quantities": [{"quantity": "standard potential against the hydrogen electrode, in V, with 12 outer waters", "methods_and_checks": ["Single points in def2-TZVPD and SMD water, with any CCSD(T) in a local approximation (DLPNO) and near its basis limit, on B3LYP-D4's structures and vibrations of the lowest forms that a learned potential proposed, at 25 °C. Any CCSD(T) has ωB97M-V's outer waters. All methods share their arrangements, which scatter by about 6 kJ/mol a solute, so small differences between members may be chance. Against 76 potentials that were measured, or follow from measured constants, ωB97M-V's values with 12 outer waters were 0.20 V off on average (34% of their mean size), with a mean error of +0.12. The other methods' average misses were: PBE0-D3(BJ) 0.19, r²SCAN-D4 0.31, CCSD(T) 0.08 (on 12). Between like-charged cases that differ only in the ion or the ligand, the 104 changes were off by 35% of their measured mean size, and 96% of the 83 of 0.2 V or more had the right sign. Within one oxidation state, the 46 changes were off by 14% of their measured mean size, and 100% of the 35 of 0.2 V or more had the right sign. The check of ωB97M-V, whose marks were 0.3 V, 50% and 85%, was passed."], "members": [{"member": "Mo", "note": "[MoO₂Cl(OH)(H₂O)₂] + e⁻ ⇌ [MoOCl(OH)₃(H₂O)]⁻.", "ωB97M-V": 0.12, "PBE0-D3(BJ)": 0.01, "r²SCAN-D4": -0.31}, {"member": "W", "note": "[WO₂Cl(OH)(H₂O)₂] + e⁻ ⇌ [WOCl(OH)₃(H₂O)]⁻.", "ωB97M-V": -0.39, "PBE0-D3(BJ)": -0.49, "r²SCAN-D4": -0.75}], "agreement": {"margin": 0.05, "all methods": {"on_each_member's_sign": {"agree": 1, "disagree": 1}, "on_each_pair's_order": {"agree": 1, "disagree": 0}}, "PBE0-D3(BJ) against ωB97M-V": {"on_each_member's_sign": {"agree": 1, "disagree": 0, "too_close_to_tell": 1}, "on_each_pair's_order": {"agree": 1, "disagree": 0}, "mean_difference": -0.105, "mean_absolute_difference_as_percent_of_the_mean_size": 41.2, "mean_absolute_difference_in_changes_between_members_as_percent_of_their_mean_size": 2.0}, "r²SCAN-D4 against ωB97M-V": {"on_each_member's_sign": {"agree": 1, "disagree": 1}, "on_each_pair's_order": {"agree": 1, "disagree": 0}, "mean_difference": -0.395, "mean_absolute_difference_as_percent_of_the_mean_size": 154.9, "mean_absolute_difference_in_changes_between_members_as_percent_of_their_mean_size": 13.7}}}, {"quantity": "standard potential against the hydrogen electrode, in V, with no outer waters", "methods_and_checks": ["Single points in def2-TZVPD and SMD water, with any CCSD(T) in a local approximation (DLPNO) and near its basis limit, on B3LYP-D4's structures and vibrations of the lowest forms that a learned potential proposed, at 25 °C. Each species' form was chosen by ωB97M-V, allowing for outer waters, and so needn't be its lowest without them, or in another method. Against 76 potentials that were measured, or follow from measured constants, ωB97M-V's values with no outer waters were 0.47 V off on average (83% of their mean size), with a mean error of +0.43. The other methods' average misses were: PBE0-D3(BJ) 0.36, r²SCAN-D4 0.27, LC-ωPBE-D3(BJ) 0.44, CCSD(T) 0.29 (on 12). Between like-charged cases that differ only in the ion or the ligand, the 104 changes were off by 29% of their measured mean size, and 99% of the 83 of 0.2 V or more had the right sign. Within one oxidation state, the 46 changes were off by 18% of their measured mean size, and 100% of the 35 of 0.2 V or more had the right sign. The check of ωB97M-V, whose marks were 0.3 V, 50% and 85%, was missed."], "members": [{"member": "Mo", "note": "[MoO₂Cl(OH)(H₂O)₂] + e⁻ ⇌ [MoOCl(OH)₃(H₂O)]⁻.", "ωB97M-V": 0.32, "PBE0-D3(BJ)": 0.05, "r²SCAN-D4": -0.23, "LC-ωPBE-D3(BJ)": 0.24}, {"member": "W", "note": "[WO₂Cl(OH)(H₂O)₂] + e⁻ ⇌ [WOCl(OH)₃(H₂O)]⁻.", "ωB97M-V": -0.25, "PBE0-D3(BJ)": -0.5, "r²SCAN-D4": -0.71, "LC-ωPBE-D3(BJ)": -0.33}], "agreement": {"margin": 0.05, "all methods": {"on_each_member's_sign": {"agree": 1, "disagree": 1}, "on_each_pair's_order": {"agree": 1, "disagree": 0}}, "PBE0-D3(BJ) against ωB97M-V": {"on_each_member's_sign": {"agree": 1, "disagree": 0, "too_close_to_tell": 1}, "on_each_pair's_order": {"agree": 1, "disagree": 0}, "mean_difference": -0.26, "mean_absolute_difference_as_percent_of_the_mean_size": 91.2, "mean_absolute_difference_in_changes_between_members_as_percent_of_their_mean_size": 3.5}, "r²SCAN-D4 against ωB97M-V": {"on_each_member's_sign": {"agree": 1, "disagree": 1}, "on_each_pair's_order": {"agree": 1, "disagree": 0}, "mean_difference": -0.505, "mean_absolute_difference_as_percent_of_the_mean_size": 177.2, "mean_absolute_difference_in_changes_between_members_as_percent_of_their_mean_size": 15.8}, "LC-ωPBE-D3(BJ) against ωB97M-V": {"on_each_member's_sign": {"agree": 2, "disagree": 0}, "on_each_pair's_order": {"agree": 1, "disagree": 0}, "mean_difference": -0.08, "mean_absolute_difference_as_percent_of_the_mean_size": 28.1, "mean_absolute_difference_in_changes_between_members_as_percent_of_their_mean_size": 0.0}}}]}